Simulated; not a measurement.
{"formula": "NiAl0.233Zn0.767", "space_group": "Pm-3m", "property": "random alloy", "of": {"alloy": "NiAl1-xZnx", "x": 0.767}, "method": {"name": "r²SCAN on a special quasirandom cell of 60 atoms, at 0 K and without the entropy of mixing", "program": "The DFT code, and icet 4.0 for the arrangement", "known_error": "We have no test on such alloys, and in our tests on six alloys of two metals, the mixing energy missed the measured or fitted one by 17 meV per atom on average, and by 48 in Cu–Au."}, "notes": ["The cell's spins were started in the ferromagnetic order that was found for NiZn. No other start was tried, so a lower state may exist, and a real alloy's spins may be disordered. The mixing energy is taken from each end member's own lowest state, which for NiAl has no moments.", "The distances are means over each shared site's 8 nearest atoms.", "The formation energy is relative to ferromagnetic fcc Ni, fcc Al and hcp Zn.", "Our list of phases has no other structure of this formula, so none was compared."], "values": {"mixing_energy_meV_per_atom": 0.4, "interaction_parameter_eV_per_shared_site": 0.005, "formation_energy_eV_per_atom": -0.343, "net_spin_moment_μB_per_atom": 0.0, "density_g_per_cm3": 8.23, "volume_Å3_per_atom": 11.61, "volume_above_vegards_law_percent": 0.0, "mean_nearest_neighbour_distances_Å": {"Ni–Al": 2.46, "Ni–Zn": 2.47}}, "structure": {"cell": {"a": 2.853}, "sites": [["Ni", "1a", 0, 0, 0], [{"Al": 0.233, "Zn": 0.767}, "1b", 0.5, 0.5, 0.5]], "relaxed_in": "r²SCAN", "starting_structure": "one between the relaxed NiAl and NiZn, both begun in the structure of NiAl, which is a measured one from the Crystallography Open Database"}, "ground_state": {"method": "r²SCAN", "program": "dft", "energy_above_hull_meV_per_atom": 10}, "notes_on_the_results": {"notes": ["Among measured and predicted phases the hull is of Ni6Zn5Al (P2/m) and Ni2ZnAl (P4/mmm), and lies 10 meV per atom below the end members in this structure, from which the mixing energy is taken.", "The mixing energy takes the end members on the cell's own k-points, and would be 0.3 meV per atom with them on their usual meshes. In our tests on small cells of metals, the k-points left errors of up to 4 meV per atom in the mixing energy.", "The cell ended with next to no moment.", "The structure is the supercell's average, in NiAl's symmetry, and the atoms lie up to 0.04 Å from its sites. A learned potential took the relaxation's first steps, and DFT finished it."]}, "run_times": {"this_property": ["r²SCAN single point, 13 runs: from 2 s (2 atoms, 500 k-points, spin-polarised) to 36 s (2 atoms, 4,500 k-points) on 4 vCPUs, summing to 2.6 min.", "r²SCAN single point, 2 runs (60 atoms, 150 k-points, spin-polarised): 83 min to 2.8 h each on 32 vCPUs.", "r²SCAN single point (2 atoms, 4,500 k-points, spin-polarised): 2.8 min on 16 vCPUs (Intel Xeon).", "r²SCAN relaxation, 5 runs (2 atoms): from 9 s (9,826 k-points, 4 steps) to 73 s (9,826 k-points, spin-polarised, 4 steps) on 4 vCPUs, summing to 3.0 min.", "r²SCAN relaxation (60 atoms, 60 k-points, spin-polarised, 4 steps): 2.1 h on 16 vCPUs (Intel Xeon).", "r²SCAN single point with band energies, 2 runs (2 atoms, bands at 288 k-points): 7 s (2,048 k-points) and 24 s (9,826 k-points, spin-polarised) on 4 vCPUs.", "The learned potential PET-OMat, first guess at the structure, which DFT may not use (2 atoms): 13 s on 4 vCPUs (Intel Xeon).", "The learned potential PET-OMat, relaxations of the shaken end members, with the choice of their supercell (60 atoms): 19 s on 4 vCPUs (AMD EPYC).", "icet and the learned potential PET-OMat, search for a special quasirandom structure, and its relaxation to start DFT from (60 atoms): 25 s on 4 vCPUs (Intel Xeon).", "Together these used 171 vCPU-hours.", "Its runs, timed or not, include those on its pure end members."]}}